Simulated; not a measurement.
{"formula": "BaVP", "space_group": "P4/nmm", "property": "optical response and colour of a metal", "method": {"name": "r²SCAN+rVV10", "program": "dft", "known_error": "In our tests on 21 metals, its reflectance near 633 nm missed the measured one by 4 percentage points in the median, but by 19 to 28 in copper, TiN and AuAl₂, and in an earlier test by 38 in VN."}, "notes": ["The spectrum is that of independent particles, without local fields or spin–orbit coupling. The free electrons' damping isn't calculated, but taken as 0.1 eV. The transitions between bands are smeared by 0.1 eV, and their lifetimes, which would smooth peaks and dips, are left out.", "A reflectance is a flat surface's at normal incidence, and the colour is that of its mirror reflection in daylight. They and ε are means over polarisations. The film is free-standing and has that mean ε, and the sunlight is AM1.5G. The sphere is far smaller than the wavelength, and a value for a range is a mean over photon energy.", "These are the figures of the magnetic order that is given, and can change much with that order. The plasma energy and colour can be far off if the moments are false. Local fields would change ε most for light polarised perpendicular to its layers."], "caution": "Some of these results are doubtful; see the notes after them.", "values": {"unscreened_plasma_energy_of_free_electrons_eV": null, "polarisation_of_plasmon_and_onset": "none, as they are those of the mean ε", "lowest_plasmon_eV": null, "interband_onset_eV": null, "reflectance_percent": {"450 nm": 31, "550 nm": 35, "633 nm": 39, "650 nm": 39}, "permittivity_at_633_nm": {"ε1": 3.5, "ε2": 11}, "interband_ε2": {"0.5 eV": 51, "0.75 eV": 18, "1 eV": 16, "1.25 eV": 13, "1.5 eV": 11, "2 eV": 11, "3 eV": 7.5, "5 eV": 8.3}, "colour_CIELAB": {"L*": 67, "a*": 3, "b*": 6, "C*": 6}, "sunlight_absorbed_by_an_opaque_piece_percent": 59, "daylight_through_a_10_nm_film_percent": 43, "width_of_hyperbolic_range_eV": 0.0, "absorption_of_a_small_sphere_in_water_um2_per_um3": {"400 to 700 nm": 20, "700 to 1350 nm": 8.3}, "mean_interband_ε2_from_800_to_2500_nm": 18}, "structure": {"origin_choice": 2, "cell": {"a": 3.879, "c": 10.648}, "sites": [["Ba", "2c", 0.25, 0.25, 0.2958], ["V", "2a", 0.75, 0.25, 0], ["P", "2c", 0.25, 0.25, 0.8608]], "relaxed_in": "r²SCAN+rVV10", "starting_structure": "a calculated one from the Alexandria database"}, "ground_state": {"method": "r²SCAN+rVV10", "program": "dft", "energy_above_hull_meV_per_atom": 92, "magnetic_order": "antiferromagnetic"}, "notes_on_the_results": {"notes": ["In this method it is a semimetal, whose few free carriers depend on how the Fermi level is smeared. Their plasma energy comes out about 1.2 eV (1.3 across c and 0.8 along c), which is too rough to count as a value, and the plasmon gets none either.", "Up to 8 eV, the mean ε₂ of the transitions between bands has local peaks of 9.2 at 4.9 eV and 5.5 at 7.4 eV. It is already over 1 at 0.3 eV, the lowest energy that is looked at, so no onset is given.", "Between 0.5 and 5 eV, a small sphere of it in water absorbs with its most prominent peak at 3.92 eV, where its cross-section for each volume is 38 μm² per μm³ and ε is 0.78 + 6.6i for the polarisation that absorbs most. By 5 eV that cross-section has risen further, to 54. The sphere's plasmon needs ε₁ near −3.5 and a small ε₂.", "From 4.94 eV to 5.75 eV, ε₁ is negative for one polarisation and positive for another, and that is the widest of several such stretches. But to count as hyperbolic it has to be larger in size than ε₂ in both, and no such range is 0.05 eV wide. Within that stretch it comes nearest at 5.24 eV, where ε is −0.87 + 5.7i across c and 2.2 + 9.6i along c.", "The remaining notes are on the crystal's structure and ground state.", "Only some starts reach its moments, and DFT often gives such a metal moments that the real one lacks, so this one's may not be real."]}, "run_times": {"this_property": ["r²SCAN+rVV10 single point with independent-particle optics (6 atoms, 648 k-points, 324-point k-mesh for the optics, 93 bands, k·p interpolation between the k-points, spin-polarised): 60 s on 16 vCPUs (Intel Xeon)."]}}